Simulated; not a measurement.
{"formula": "GdTaO4", "space_group": "C2/c", "property": "a calculation that gave no result", "of": {"calculation": "a core-hole calculation", "settings": {"element": "Ta"}}, "method": {"name": "a core-hole calculation, for the crystal as relaxed in r²SCAN", "program": "VASP 6.6.1"}, "notes": ["The remaining notes are on the crystal's structure and ground state.", "In a wide-gap oxide of Ti, V, Nb, Ta, Mo or W, the gap in r²SCAN is typically 0 to 15% below the measured edge of absorption, by our tests.", "r²SCAN can choose the wrong magnetic order, or give one to a crystal that really has none."], "structure": {"cell": {"a": 7.052, "b": 11.092, "c": 5.087, "beta": 130.34}, "sites": [["Gd", "4e", 0, 0.1317, 0.25], ["Ta", "4e", 0, 0.6006, 0.25], ["O", "8f", 0.1547, 0.2917, 0.6607], ["O", "8f", 0.2394, 0.4685, 0.2075]], "relaxed_in": "r²SCAN", "starting_structure": "a calculated one from the Materials Project"}, "ground_state": {"method": "r²SCAN", "program": "our DFT code", "energy_above_hull_meV_per_atom": 0, "magnetic_order": "antiferromagnetic"}, "notes_on_the_results": {"notes": ["The electrons did not reach self-consistency."]}, "run_times": {"this_calculation": ["VASP, r²SCAN ground state with its core levels (12 atoms, 288 k-points, spin-polarised): 5.5 min on 16 vCPUs (Intel Xeon).", "VASP, r²SCAN ΔSCF core-level binding energy from a ground state and a core-hole run, with its SCF unconverged (72 atoms, 6 k-points, spin-polarised): 1.8 h on 16 vCPUs (Intel Xeon).", "Together these used 30 vCPU-hours."]}}